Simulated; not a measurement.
{"title": "A matched pair for the selective deposition of Mo: MoO₂Cl₂, with OctSH as the inhibitor, on TiN(100) and on Al₂O₃", "precursor": "MoO₂Cl₂ [dichlorodioxomolybdenum]", "inhibitor": "OctSH [1-octanethiol]", "co-reactant": "H₂ [hydrogen]", "series": ["Selective deposition: MoO₂Cl₂ [dichlorodioxomolybdenum], after each inhibitor, on two surfaces. The first is bare TiN(100), and the second is amorphous Al₂O₃ with 7.2 OH per nm²"], "method": "Plane-wave PAW DFT, on periodic slabs. Learned potentials quenched any glass and proposed the poses and paths, and r²SCAN+rVV10 refined the lowest, so it gives the structures, bond lengths and charges. The other functionals' energies are single points on those structures, with hybrids only where the slab has a gap. A lower pose or path may exist, and only a few sorts of first reaction were searched. On a layer those were up to three sorts at what is left of the surface, and one attack on the inhibitor.", "known_errors": "Such calculations failed our test of whether they predict a measured selectivity. A kinetic rule, which we fixed beforehand, turned their energies into a call of growth on one surface, on the other, or with no selectivity. It was right for 22 of 50 published cases (44%), where always saying “no selectivity” is right for 25. Of the 25 selective cases it got 6 and had 3 backwards, and it called 9 of the other 25 selective. Where all the functionals agreed it was right for 19 of 38. On 24 further cases it got 11, as does that same guess. This tests the slabs, the energies and that rule together, and says nothing of any one energy's accuracy. The simpler comparisons of rates that are given here weren't tested themselves, and neither they nor the methods' agreement should be read as a forecast of whether or where a film grows. Each surface is one small, ideal patch, which is taken to stay as it is. A rate is that of the most reactive site that was found, however scarce, so a face with few such sites can seem as reactive as one with many. Steps, grain boundaries, dirt, later reactions, the precursor's decomposition in the gas and the growth of nuclei are left out, so a ratio of first steps' rates isn't a film's selectivity. This method's transition states missed our check against measurements: r²SCAN+rVV10 put 18 of 19, mostly of small molecules on silicon and metals, lower against the gas than experiments do, and was off by 0.38 eV on average (76% of their mean size, or 3.7 decades in a rate at 250 °C), and rev-vdW-DF2 by 0.30 eV (59%). A second check judged r²SCAN+rVV10's mean errors by pass marks that we fixed beforehand. Its measurements are mostly of small molecules, and its desorptions mostly of weakly bound ones, near 200 K. The 55 free-energy barriers to desorption from metals were 22% off, mostly too high, which passes, but is no better than guessing one value for all (rev-vdW-DF2 was 30% off, mostly too low, and misses). Without Au and Ag r²SCAN+rVV10's error is 32%, which would miss. The 31 on bare oxides and graphite were 18% off, which passes (rev-vdW-DF2 was 29% off, and misses). The 20 prefactors of desorption were 1.5 decades off, mostly too high, which only just passes, but is no better than guessing one value for all. The 16 free-energy barriers to a first reaction on metals were 26% off, mostly too low, which misses (rev-vdW-DF2 was 26% off, mostly too low, and misses). The 14 free-energy barriers to a layer's decomposition on metals were 51% off, mostly too high, which misses, and is no better than guessing one value for all (rev-vdW-DF2 was 50% off, and misses). The worst was four times too high, in a perfect layer that left its fragments no free site, and 3 more layers gave no value. The 10 chances that a precursor reacts at a collision were 4.2 decades off, too high in 8, which misses, and is no better than guessing one value for all (rev-vdW-DF2 was 4.0 decades off, too high in 8, and misses). About half of those references are our estimates from the dose that saturates a face, whereas the calculation is for its best site. The 12 chances that H₂ or CH₄ reacts at a collision with a metal were 1.6 decades off, too high in 12, which passes (rev-vdW-DF2 was 1.0 decades off, too high in 10, and passes). The 43 full layers' densities were 27% off, which misses. On metals the outcome was right for 42 of 43 molecules that react on heating, and 18 of 27 that leave whole, which misses. Another 5 of its slowest cases hadn't ended. No rate was checked for a precursor of Mo, Ru or Hf, on a native oxide, or for any precursor on a layer. The Al₂O₃ slab isn't in its lowest form. The values here count from the slab as it was prepared, unless they say otherwise.", "definitions": "Energies are electronic ones, in eV, with no zero-point term. A binding energy, a top and a reaction energy count from the surface and the molecule apart, and are negative where they lie lower. A reaction's top is its highest saddle, or what stands in for one, and its products may lie higher still. Its barrier is that top above the whole molecule's bound state, as it's given. No barrier was searched between that state and the gas or a path's start, so the desorption barrier is taken as the binding's size. A reaction's values are those of the site where its path was followed, and its product may lie lower at another. A table of the fastest reaction's rates takes each method's own fastest at each temperature. But on a layer each reaction's way in from the gas was followed too, and gives the top where it's the harder step. A layer's loss counts from the intact layer, with any co-reactant apart. It's that of one of the better-held molecules, so a weaker one may go sooner, and the last ones later. A method that has no value for it is given r²SCAN+rVV10's in the fates. Those and the uptakes are a freshly dosed layer's, before any co-reactant. A star marks what is bound to the surface, and ·H a molecule or ligand that has taken up a hydrogen.", "rates": {"about": "Rates are by transition-state theory, from each named method's energies on r²SCAN+rVV10's structures, with a value for each temperature. The spread is the range of the methods' logarithms. rev-vdW-DF2 and optB88-vdW are close kin, so their agreement shows little. Gases are ideal, with their translation, rigid rotation, symmetry number and spin. Calculated vibrations are r²SCAN+rVV10's harmonic ones, of the whole molecule and of the surface's light atoms that it engages. A small imaginary one counts as real, and any under 50 cm⁻¹ is raised to that. Vibrations from the clean face are r²SCAN+rVV10's harmonic ones for the same sort of state without the inhibitor, so they leave out any entropy that crowding takes. Estimated vibrations come from a rule of ours, which turns a gas's rigid motions into soft vibrations and is fitted to calculated ones, so their prefactors are only typical ones. On 919 calculated states, most of them outside that fit, it misses the free energy's thermal part by 12% on average (about 13-fold in a rate at 280 °C), and by far more with bulky ligands, so it's shifted to match a like calculated state where there is one. Every site is taken to cover 0.2 nm², to match the calculated one, to ignore its neighbours and to trap each molecule that strikes it while it's empty. Desorption follows from that by detailed balance. “At once” marks a constant over kT/h, about 10¹³ s⁻¹, where this theory fails and no spread is given. A reaction's rate is how fast an unreacted site is converted for good, if that were its only reaction. A product can fall back until its by-product leaves, or until a further step uses it up, which is assumed to take a second. Only the time that a site spends unreacted is counted, so a rate can exceed that step's. A layer's group that leaves as a molecule counts as lost only once it's in the gas. An H atom that splits off an arriving molecule on a metal is assumed not to return. The rate includes the wait for a molecule, so it can't exceed the collisions, and methods that all reach that limit may still differ on the barrier. Tunnelling, other conformers and a weakly bound molecule's free gliding are left out, so the spread isn't the whole error. These are single steps on an ideal face, and not rates of growth.", "celsius": [250, 400, 550], "pressures_Pa": {"precursor": 10, "inhibitor": 100, "co-reactant": 100}}, "surfaces": {"TiN(100)": {"is": "bare TiN(100)", "work_function_eV": {"r²SCAN+rVV10": 2.79}}, "Al₂O₃": {"is": "amorphous Al₂O₃ with 7.2 OH per nm²", "note": "This is one patch of 1.1 nm² of one glass, whose sites differ from each other and from other patches'.", "slab's_band_edges_from_the_vacuum_eV": {"r²SCAN+rVV10": {"highest_filled": -6.72, "lowest_empty": -2.13}, "HSE06-D3(BJ)": {"highest_filled": -7.6, "lowest_empty": -1.92}}}}, "precursor_on_the_clean_surfaces": {"TiN(100)": {"whole_molecule": {"held_by": "2 bonds between its O and the face's Ti, 1 bond between its Mo and the face's N and 2 bonds between its Cl and the face's Ti", "shortest_distances_Å": {"its O to the face's Ti": 1.91, "its Mo to the face's N": 2.03, "its Cl to the face's Ti": 2.45}, "its_most_stretched_bond": "Mo–Cl, by 13%", "bader_charge_of_the_bound_molecule_e": -1.6, "binding_energy_eV": {"r²SCAN+rVV10": -4.87, "rev-vdW-DF2": -4.16, "optB88-vdW": -4.36, "spread": "0.71 eV (15%)"}, "vibrations": "calculated", "desorption": {"log10_prefactor_per_second_at_400_C": 18.5, "log10_rate_constant_per_second": {"r²SCAN+rVV10": [-27.1, -16.9, -10.5], "rev-vdW-DF2": [-20.3, -11.6, -6.1], "optB88-vdW": [-22.2, -13.1, -7.4], "spread": [6.8, 5.3, 4.4]}}}, "fastest_reaction_by_r²SCAN+rVV10_at_400_C": {"equation": "MoO₂Cl₂ → MoO₂Cl* + Cl*", "doubts": ["Some of these results are doubtful; see the notes after them."], "sort": "scission of its Mo–Cl bond", "lengths_at_its_top_Å": {"Mo–Cl, parting": 4.0}, "bader_charge_of_the_gas's_atoms_at_its_end_e": -1.69, "reaction_energy_eV": {"r²SCAN+rVV10": -4.26, "rev-vdW-DF2": -3.53, "optB88-vdW": -3.77, "spread": "0.73 eV (17%)"}, "vibrations": "calculated", "log10_prefactor_per_second_at_400_C": 12.6, "notes_on_the_results": {"doubts": ["By r²SCAN+rVV10 at 400 °C its product mostly falls back, so its rate rests on the assumed further step, and would be higher if that is quicker."]}}}, "Al₂O₃": "It isn't given here."}, "inhibitor_on_the_clean_surfaces": {"TiN(100)": {"whole_molecule": {"held_by": "1 bond between its S and the face's Ti", "shortest_distances_Å": {"its S to the face's Ti": 2.69}, "bader_charge_of_the_bound_molecule_e": -0.07, "binding_energy_eV": {"r²SCAN+rVV10": -1.51, "rev-vdW-DF2": -1.31, "optB88-vdW": -1.56, "spread": "0.25 eV (17%)"}, "vibrations": "calculated", "desorption": {"log10_prefactor_per_second_at_400_C": 19.2, "log10_rate_constant_per_second": {"r²SCAN+rVV10": [5.5, 8.6, 10.5], "rev-vdW-DF2": [7.5, 10.1, 11.8], "optB88-vdW": [5.1, 8.2, 10.2], "spread": [2.4, 1.9, 1.6]}}}, "fastest_reaction_by_r²SCAN+rVV10_at_400_C": {"equation": "OctSH → C₈H₁₇S* + H*, by S–H scission, with the H going to the face's N", "doubts": ["Some of these results are doubtful; see the notes after them."], "sort": "scission of its S–H bond at the face's N", "lengths_at_its_top_Å": {"S–H, parting": 1.57, "H–N, forming": 1.45}, "bader_charge_of_the_gas's_atoms_at_its_end_e": -0.32, "reaction_energy_eV": {"r²SCAN+rVV10": -1.6, "rev-vdW-DF2": -1.28, "optB88-vdW": -1.53, "spread": "0.32 eV (20%)"}, "vibrations": "calculated", "log10_prefactor_per_second_at_400_C": 12.8, "notes_on_the_results": {"doubts": ["By r²SCAN+rVV10 at 400 °C its H could return within a second, so its rate holds only if that H is carried off."]}}, "other_reactions": [{"equation": "OctSH → C₈H₁₇S* + H*, by S–H scission, on the face's metal atoms", "doubts": ["Some of these results are doubtful; see the notes after them."], "r²SCAN+rVV10": {"reaction_energy_eV": -1.97}, "notes_on_the_results": {"doubts": ["On its path the molecule comes near its periodic image, so the values include that contact.", "Its reaction energy is that of a lower form of the product, to which no way was calculated."]}}]}, "Al₂O₃": {"cell": "2.22 nm², 222 atoms before the gas, 1×1 k-points and 540 eV", "whole_molecule": {"held_by": "1 bond between its S and the face's Al", "shortest_distances_Å": {"its S to the face's Al": 2.56}, "bader_charge_of_the_bound_molecule_e": 0.03, "binding_energy_eV": {"r²SCAN+rVV10": -1.32, "rev-vdW-DF2": -1.17, "optB88-vdW": -1.5, "HSE06-D3(BJ)": -1.41, "ωB97M-V": -1.38, "spread": "0.33 eV (25%)"}, "vibrations": "calculated", "desorption": {"log10_prefactor_per_second_at_400_C": 19.2, "log10_rate_constant_per_second": {"r²SCAN+rVV10": [7.9, 10.5, 12.0], "rev-vdW-DF2": [9.4, 11.6, 12.9], "optB88-vdW": [6.2, 9.1, 11.0], "HSE06-D3(BJ)": [7.0, 9.7, 11.4], "ωB97M-V": [7.3, 10.0, 11.6], "spread": [3.2, 1.9]}}}, "fastest_reaction_by_r²SCAN+rVV10_at_400_C": {"equation": "OH* + OctSH → C₈H₁₇S* + H₂O", "sort": "condensation of its S–H with the face's O–H group", "lengths_at_its_top_Å": {"S–H, parting": 1.7, "H–O, forming": 1.16, "Al–S, forming": 2.77}, "reaction_energy_with_the_by_product_in_the_gas_eV": {"r²SCAN+rVV10": -0.03, "rev-vdW-DF2": 0.03, "optB88-vdW": -0.16, "HSE06-D3(BJ)": -0.26, "ωB97M-V": -0.12, "spread": "0.29 eV"}, "the_same_with_the_product_settled_to_a_lower_form_which_the_rates_do_not_use_eV": {"r²SCAN+rVV10": -0.17, "rev-vdW-DF2": -0.12, "optB88-vdW": -0.32, "HSE06-D3(BJ)": -0.4, "ωB97M-V": -0.26, "spread": "0.28 eV (165%)"}, "desorption_barrier_of_the_by_product_eV": {"r²SCAN+rVV10": 0.45, "rev-vdW-DF2": 0.35, "optB88-vdW": 0.41, "HSE06-D3(BJ)": 0.32, "ωB97M-V": 0.41, "spread": "0.13 eV (29%)"}, "vibrations": "calculated", "log10_prefactor_per_second_at_400_C": 12.1, "notes_on_the_results": {"doubts": ["A path with a saddle 0.16 eV lower was passed over, for its poorer product or its other stages."]}}, "other_reactions": [{"equation": "OctSH → C₈H₁₇S* + H*, by S–H scission", "r²SCAN+rVV10": {"reaction_energy_eV": -0.71}, "notes_on_the_results": {"doubts": ["At 400 °C its product mostly falls back."]}}]}}, "inhibitor_layers": {"TiN(100)": {"form": "a layer of C₈H₁₇S from OctSH, held by S–Ti bonds (OctSH → C₈H₁₇S* + ½ H₂)", "doubts": ["Some of these results are doubtful; see the notes after them."], "molecules_in_the_cell": 10, "molecules_per_nm2": 5.6, "height_Å": 12.3, "bonds_to_the_face": {"S–Ti": {"for_each_molecule": 2.0, "mean_Å": 2.61}}, "share_of_the_face_hidden_from_above": 1.0, "widest_opening_from_above_Å": 0.0, "widest_opening_with_one_missing_Å": 0.5, "energy_of_adding_the_first_eV": {"r²SCAN+rVV10": -1.99, "rev-vdW-DF2": -1.69, "optB88-vdW": -1.97, "spread": "0.30 eV (15%)"}, "loss_by_heat": {"equation": "2 C₈H₁₇S* → C₁₆H₃₄S* + S*", "doubts": ["Some of these results are doubtful; see the notes after them."], "reaction_energy_eV": {"r²SCAN+rVV10": 0.89, "rev-vdW-DF2": 0.84, "optB88-vdW": 0.77, "spread": "0.12 eV (13%)"}, "vibrations": "calculated and estimated", "log10_rate_of_crossing_its_top_per_molecule_per_second": {"r²SCAN+rVV10": [-5.4, 1.5], "rev-vdW-DF2": [-4.0, -0.1, 2.4], "optB88-vdW": [-3.2, 0.6, 3.0]}, "notes_on_the_results": {"doubts": ["By r²SCAN+rVV10 at 400 °C its product mostly falls back, so its rate of crossing is an upper limit on its decomposing by this path.", "A stretch of its way has no located saddle, and a higher one may lie there.", "Bonds other than its own changed too, and the energies include that.", "In 2 C₈H₁₇S* → C₁₆H₃₄S* + S* nothing was followed to the gas. Its products lie where the path ended, which may be far above their lowest places. So the molecule may decompose nearly as fast as it crosses that top."]}}, "loss_by_H₂": {"equation": "C₈H₁₇S* + H₂ → OctSH + H*", "doubts": ["Some of these results are doubtful; see the notes after them."], "note": "In r²SCAN+rVV10 its top is crossed far faster than this, and the rate is set by the escape of what leaves.", "reaction_energy_with_the_by_product_adsorbed_eV": {"r²SCAN+rVV10": 0.95, "rev-vdW-DF2": 1.01, "optB88-vdW": 0.99, "spread": "0.06 eV (6%)"}, "reaction_energy_with_the_by_product_in_the_gas_eV": {"r²SCAN+rVV10": 2.53, "rev-vdW-DF2": 2.3}, "the_same_with_the_product_settled_to_a_lower_form_which_the_rates_do_not_use_eV": {"r²SCAN+rVV10": 2.25, "rev-vdW-DF2": 2.03, "optB88-vdW": 2.44, "spread": "0.41 eV (18%)"}, "vibrations": "calculated", "notes_on_the_results": {"doubts": ["A stretch of its way has no located saddle, and a higher one may lie there.", "This is of H₂'s binding. No bound state of the whole molecule was found."]}}, "notes_on_the_results": {"doubts": ["One more molecule wasn't tried, as the search stops at 20 molecules or 440 atoms, so the layer may not be full."]}}, "Al₂O₃": {"form": "a layer of C₈H₁₇S from OctSH, held by S–Al bonds, in place of some of the face's OH (OctSH + OH* → C₈H₁₇S* + H₂O)", "molecules_in_the_cell": 5, "molecules_per_nm2": 4.5, "height_Å": 9.2, "bonds_to_the_face": {"S–Al": {"for_each_molecule": 1.6, "mean_Å": 2.36}}, "share_of_the_face_hidden_from_above": 1.0, "widest_opening_from_above_Å": 0.0, "widest_opening_with_one_missing_Å": 0.0, "face's_protons_left_in_the_cell": {"O–H": 3}, "energy_of_adding_the_first_eV": {"r²SCAN+rVV10": -0.32, "rev-vdW-DF2": -0.27, "optB88-vdW": -0.52, "HSE06-D3(BJ)": -0.57, "ωB97M-V": -0.42, "spread": "0.30 eV (94%)"}, "loss_by_heat": {"equation": "C₈H₁₇S* + H* → OctSH", "doubts": ["Some of these results are doubtful; see the notes after them."], "reaction_energy_with_the_by_product_in_the_gas_eV": {"rev-vdW-DF2": 1.83, "optB88-vdW": 2.25, "HSE06-D3(BJ)": 1.64, "ωB97M-V": 2.0}, "vibrations": "calculated", "log10_rate_per_molecule_per_second": {"rev-vdW-DF2": [2.6, 6.6], "optB88-vdW": [0.5, 4.8, 6.8], "HSE06-D3(BJ)": [4.7, 6.3], "ωB97M-V": [2.6, 6.8]}, "notes_on_the_results": {"doubts": ["Its saddle is very loose, or another motion's.", "The layer is crowded, in that its weakest molecule gains 0.6 eV less than a lone one in r²SCAN+rVV10. Any one molecule's loss can relieve that, so a fast loss may only thin the layer."]}}, "loss_by_H₂": {"equation": "C₈H₁₇S* + H₂ → OctSH + H*", "doubts": ["Some of these results are doubtful; see the notes after them."], "reaction_energy_with_the_by_product_in_the_gas_eV": {"rev-vdW-DF2": 1.66, "optB88-vdW": 2.07, "HSE06-D3(BJ)": 1.68, "ωB97M-V": 1.88}, "vibrations": "calculated", "notes_on_the_results": {"doubts": ["The layer is crowded, in that its weakest molecule gains 0.6 eV less than a lone one in r²SCAN+rVV10. Any one molecule's loss can relieve that, so a fast loss may only thin the layer."]}}, "notes_on_the_results": {"doubts": ["At 200 °C, with the inhibitor at 100 Pa and what it gives off at 0.1 Pa, this layer's free energy is about 0.4 eV a cell above that of a layer of 1 molecule, by r²SCAN+rVV10 and a lone molecule's thermal terms. So it would fill only with more of the inhibitor, or less of that gas."]}}}, "precursor_on_a_full_layer": {"TiN(100)": {"note": "These take the layer as given, though r²SCAN+rVV10 doesn't show it to stay at 550 °C.", "whole_molecule": {"held_by": "no bond or hydrogen bond, going by distances", "shortest_distances_Å": {"its Mo to an inhibitor's H": 2.96}, "height_of_its_Mo_above_the_undisturbed_layer's_highest_heavy_atom_Å": 3.1, "bader_charge_of_the_bound_molecule_e": -0.16, "binding_energy_eV": {"r²SCAN+rVV10": -0.35, "rev-vdW-DF2": -0.3, "optB88-vdW": -0.43, "spread": "0.13 eV (37%)"}, "vibrations": "estimated", "desorption": {"log10_rate_constant_per_second": {"r²SCAN+rVV10": ["at once", "at once", "at once"], "rev-vdW-DF2": ["at once", "at once", "at once"], "optB88-vdW": ["at once", "at once", "at once"]}}}}, "Al₂O₃": {"note": "These take the layer as given, though r²SCAN+rVV10 doesn't show it to stay at 250 or 400 or 550 °C.", "whole_molecule": {"held_by": "no bond or hydrogen bond, going by distances", "shortest_distances_Å": {"its Mo to an inhibitor's H": 2.83}, "height_of_its_Mo_above_the_undisturbed_layer's_highest_heavy_atom_Å": 0.4, "bader_charge_of_the_bound_molecule_e": -0.01, "binding_energy_eV": {"r²SCAN+rVV10": -0.4, "rev-vdW-DF2": -0.32, "optB88-vdW": -0.51, "HSE06-D3(BJ)": -0.45, "spread": "0.19 eV (48%)"}, "vibrations": "estimated", "desorption": {"log10_rate_constant_per_second": {"r²SCAN+rVV10": ["at once", "at once", "at once"], "rev-vdW-DF2": ["at once", "at once", "at once"], "optB88-vdW": [12.9, "at once", "at once"], "HSE06-D3(BJ)": ["at once", "at once", "at once"]}}}, "other_reactions": [{"equation": "O–H* + MoO₂Cl₂ → O–MoO₂Cl* + HCl", "doubts": ["Some of these results are doubtful; see the notes after them."], "r²SCAN+rVV10": {"reaction_energy_with_the_by_product_in_the_gas_eV": 0.61}, "notes_on_the_results": {"doubts": ["Its saddle wasn't followed down to the reactants and the products.", "In DFT its products didn't keep the equation's bonds while they lay together on the surface, so only their energy apart is given.", "Other bonds changed too, or an inhibitor was pushed up, and the energies include that."]}}]}}, "precursor_on_a_layer_with_one_molecule_missing": {"TiN(100)": {"note": "These take the layer as given, though r²SCAN+rVV10 doesn't show it to stay at 550 °C.", "not_searched": ["The products of scission of its Mo–Cl bond didn't keep their bonds as DFT relaxed them."], "whole_molecule": {"held_by": "no bond or hydrogen bond, going by distances", "shortest_distances_Å": {"its Mo to an inhibitor's H": 3.1}, "height_of_its_Mo_above_the_undisturbed_layer's_highest_heavy_atom_Å": 1.3, "bader_charge_of_the_bound_molecule_e": -0.19, "binding_energy_eV": {"rev-vdW-DF2": -0.39, "optB88-vdW": -0.56}, "vibrations": "estimated", "desorption": {"log10_rate_constant_per_second": {"r²SCAN+rVV10": ["at once", "at once", "at once"], "rev-vdW-DF2": ["at once", "at once", "at once"], "optB88-vdW": [12.4, "at once", "at once"]}}}, "notes_on_the_results": {"doubts": ["The search met a form of the layer that lies 0.18 eV below the one that it was given, and its energies count from that."]}}, "Al₂O₃": {"note": "These take the layer as given, though r²SCAN+rVV10 doesn't show it to stay at 250 or 400 or 550 °C.", "doubts": ["Some of these results are doubtful; see the notes after them."], "whole_molecule": {"held_by": "bonding of its Mo to an inhibitor's S", "shortest_distances_Å": {"its Mo to an inhibitor's S": 2.61}, "height_of_its_Mo_above_the_undisturbed_layer's_highest_heavy_atom_Å": -6.6, "bader_charge_of_the_bound_molecule_e": -0.29, "binding_energy_eV": {"r²SCAN+rVV10": -0.97, "rev-vdW-DF2": -0.72, "optB88-vdW": -0.81, "HSE06-D3(BJ)": -1.33, "spread": "0.61 eV (63%)"}, "vibrations": "estimated", "desorption": {"log10_prefactor_per_second_at_400_C": 17.3, "log10_rate_constant_per_second": {"r²SCAN+rVV10": [9.3, 11.1, 12.2], "rev-vdW-DF2": [11.8, 13.0, "at once"], "optB88-vdW": [10.9, 12.3, 13.2], "HSE06-D3(BJ)": [5.9, 8.4, 10.0], "spread": [5.9, null]}}}, "other_reactions": [{"equation": "O–H* + MoO₂Cl₂ → O–MoO₂Cl* + HCl", "doubts": ["Some of these results are doubtful; see the notes after them."], "r²SCAN+rVV10": {"reaction_energy_with_the_by_product_in_the_gas_eV": 0.16}, "notes_on_the_results": {"doubts": ["In the learned potential its products didn't keep the equation's bonds while they lay together on the surface, so only their energy apart is given.", "Other bonds changed too, or an inhibitor was pushed up, and the energies include that."]}}], "notes_on_the_results": {"doubts": ["Other bonds changed too, or an inhibitor was pushed up, and the energies include that."]}}}, "comparison": {"about": "These are calculated steps on ideal slabs, and no forecast of whether or where a film grows, even where the methods agree. A rule that we built on such steps called 22 of 50 published cases of selective deposition rightly (44%), where always saying “no selectivity” gets 25. What follows comes from the same states as the rates above. The precursor's uptake is how often an empty site gains it for at least a second. Where the bound molecule stays that long, every collision is assumed to count, less any that a calculated saddle before that state turns back. Otherwise it's the collisions times the chance of its likeliest reaction that leaves its central atom there. It has a range where a product can fall back or carry that atom off, or where the whole molecule, if it ignored its neighbours, would fill most sites but leaves within a second, as the further step that uses that state up takes a second or no time. Where r²SCAN+rVV10 has a by-product leave within that second, its calculated exit is the further step, and gives no range. By our own criterion the inhibitor stays where a lone molecule takes the layer's form within 100 s at 100 Pa, and then can't return to the gas within a second. A form that loses an H to a metal, or an acidic one to a bare metallic nitride's N or a metal's adsorbed O (whose hop to the metal is assumed), stays instead unless it's over 0.2 eV uphill in free energy, with that H adsorbed or gone as H₂ at 0.1 Pa, and always where we lack the H's energy. The layer is then taken to be complete, unless heat removes one of its molecules, or takes one over the top of a scission on a metal (other than a β hydrogen's), within a second, which may only thin it, and the precursor then has no rate. Nor has it where a form that wouldn't last crosses such a top, or loses one of two fragments other than H, sooner than it returns to the gas. Otherwise, where no form stays the surface is taken to be clean, though a few molecules may still break there, and where only another form does, whose layer wasn't calculated, the precursor has no rate. A layer is full by our own cut-off on what a further molecule gains, and a missing molecule's site is as it was before the inhibitor came. Further bonds, cross-links and reactions of a molecule's leftover ligands are left out, and only a few sorts of loss were searched. A form that has given off a by-product is assumed not to return, though on a hydroxylated oxide it might, by taking a neighbouring OH's proton.", "the_inhibitor's_fate": {"TiN(100)": {"r²SCAN+rVV10": ["stays", "stays", "thins or decomposes"], "rev-vdW-DF2": ["stays", "stays", "thins or decomposes"], "optB88-vdW": ["stays", "thins or decomposes", "thins or decomposes"]}, "Al₂O₃": {"rev-vdW-DF2": ["thins or decomposes", "thins or decomposes", "thins or decomposes"], "optB88-vdW": ["thins or decomposes", "thins or decomposes", "thins or decomposes"], "ωB97M-V": ["thins or decomposes", "thins or decomposes", "thins or decomposes"]}}, "at_400_C": {}}, "run_times": {"about": "Measured hours of all the calculations that this pair draws on, most of which other records share. A card is a GPU.", "programs": ["dft", "dft", "PET-MAD-S 1.6.0", "dft-python", "simple-dftd3 1.7"], "r²SCAN+rVV10": {"core_hours": 4178.69}, "rev-vdW-DF2": {"core_hours": 393.49}, "optB88-vdW": {"core_hours": 383.62}, "HSE06-D3(BJ)": {"core_hours": 112.06, "card_hours": 0.01}, "ωB97M-V": {"core_hours": 278.68, "card_hours": 0.02}, "searches, and other runs": {"core_hours": 1827.78, "card_hours": 0.3}}}